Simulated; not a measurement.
{"series": "A molecule breaks one of a surface atom's bonds (the etchant: HF; the proton's relay: none; the surface: Si₀.₅Ge₀.₅(100)-(2×1), with one H on each dimer atom; the site: 4; the bond: to *GeH (a dimer bond); the atom's bonds to the solid: 3)", "what_changes": "the atom's end groups", "about": "These values are gathered from the members' own records, and the series may have further members that aren't given here. A pair of members is compared in the methods that have both. The methods disagree on it if two put it in opposite orders, each by more than any stated margin, and it's otherwise too close to tell if one is within that margin. Signs are counted likewise. A percentage is null where the mean size is within the margin. Agreement between methods doesn't show that they're right.", "quantities": [{"quantity": "the barrier from the lowest earlier minimum on the surface to the saddle, in eV", "methods_and_checks": ["Plane-wave PAW DFT on slabs in the DFT code, with no zero-point terms. A learned potential proposed the structures, r²SCAN+rVV10 converged them, and any other method is a single point on those. Where 17 saddles from the same search were set against experiments, mostly for small molecules on silicon and metals, r²SCAN+rVV10's energy from the gas was off by 0.38 eV on average (70% of their mean size), and too low in 16. Against seven measured activation energies of eliminations from silanes, halodisilanes and germanes in the gas, r²SCAN+rVV10 with zero-point terms was off by 0.18 eV on average (8%), and missed our mark on the changes between like reactions (0.28 eV off, or about 100% of their mean size). On those molecules ωB97M-V (7%) and CCSD(T) (5%) met our marks. The highest step of one atom's removal didn't predict the measured activation energies of eight whole etches of Si and SiO₂, and missed our mark. Three of those, all by halogens or their atoms, had a stage for which no path to a stable product was found, and the other five were off by 0.8 eV on average (about 80%). RPBE has no dispersion term, so can put a state that dispersion binds, as it does a large adsorbed molecule, far too high. The methods' agreement is therefore also counted without it."], "members": [{"member": "F", "note": "Its own record lists a doubt.", "r²SCAN+rVV10": 1.37, "HSE06-D3(BJ)": 1.47, "rev-vdW-DF2": 1.3, "RPBE": 1.39, "ωB97M-V": 1.51}, {"member": "H", "note": "Its own record lists a doubt.", "r²SCAN+rVV10": 1.45, "HSE06-D3(BJ)": 1.54, "rev-vdW-DF2": 1.32, "RPBE": 1.4, "ωB97M-V": 1.61}], "agreement": {"margin": 0.03, "all methods but RPBE": {"on_each_member's_sign": {"agree": 2, "disagree": 0}, "on_each_pair's_order": {"agree": 0, "disagree": 0, "too_close_to_tell": 1}}, "all methods": {"on_each_member's_sign": {"agree": 2, "disagree": 0}, "on_each_pair's_order": {"agree": 0, "disagree": 0, "too_close_to_tell": 1}}, "HSE06-D3(BJ) against r²SCAN+rVV10": {"on_each_member's_sign": {"agree": 2, "disagree": 0}, "on_each_pair's_order": {"agree": 1, "disagree": 0}, "mean_difference": 0.095, "mean_absolute_difference_as_percent_of_the_mean_size": 6.7, "mean_absolute_difference_in_changes_between_members_as_percent_of_their_mean_size": 12.5}, "rev-vdW-DF2 against r²SCAN+rVV10": {"on_each_member's_sign": {"agree": 2, "disagree": 0}, "on_each_pair's_order": {"agree": 0, "disagree": 0, "too_close_to_tell": 1}, "mean_difference": -0.1, "mean_absolute_difference_as_percent_of_the_mean_size": 7.1, "mean_absolute_difference_in_changes_between_members_as_percent_of_their_mean_size": 75.0}, "ωB97M-V against r²SCAN+rVV10": {"on_each_member's_sign": {"agree": 2, "disagree": 0}, "on_each_pair's_order": {"agree": 1, "disagree": 0}, "mean_difference": 0.15, "mean_absolute_difference_as_percent_of_the_mean_size": 10.6, "mean_absolute_difference_in_changes_between_members_as_percent_of_their_mean_size": 25.0}, "RPBE against r²SCAN+rVV10": {"on_each_member's_sign": {"agree": 2, "disagree": 0}, "on_each_pair's_order": {"agree": 0, "disagree": 0, "too_close_to_tell": 1}, "mean_difference": -0.015, "mean_absolute_difference_as_percent_of_the_mean_size": 2.5, "mean_absolute_difference_in_changes_between_members_as_percent_of_their_mean_size": 87.5}}}, {"quantity": "the largest rise on the whole way from the reactants to the products, any desorption included, in eV", "methods_and_checks": ["Plane-wave PAW DFT on slabs in the DFT code, with no zero-point terms. A learned potential proposed the structures, r²SCAN+rVV10 converged them, and any other method is a single point on those. Where 17 saddles from the same search were set against experiments, mostly for small molecules on silicon and metals, r²SCAN+rVV10's energy from the gas was off by 0.38 eV on average (70% of their mean size), and too low in 16. Against seven measured activation energies of eliminations from silanes, halodisilanes and germanes in the gas, r²SCAN+rVV10 with zero-point terms was off by 0.18 eV on average (8%), and missed our mark on the changes between like reactions (0.28 eV off, or about 100% of their mean size). On those molecules ωB97M-V (7%) and CCSD(T) (5%) met our marks. The highest step of one atom's removal didn't predict the measured activation energies of eight whole etches of Si and SiO₂, and missed our mark. Three of those, all by halogens or their atoms, had a stage for which no path to a stable product was found, and the other five were off by 0.8 eV on average (about 80%). RPBE has no dispersion term, so can put a state that dispersion binds, as it does a large adsorbed molecule, far too high. The methods' agreement is therefore also counted without it."], "members": [{"member": "F", "note": "Its own record lists a doubt.", "r²SCAN+rVV10": 1.37, "HSE06-D3(BJ)": 1.47, "rev-vdW-DF2": 1.3, "RPBE": 1.39, "ωB97M-V": 1.51}, {"member": "H", "note": "Its own record lists a doubt.", "r²SCAN+rVV10": 1.45, "HSE06-D3(BJ)": 1.54, "rev-vdW-DF2": 1.32, "RPBE": 1.44, "ωB97M-V": 1.61}], "agreement": {"margin": 0.03, "all methods but RPBE": {"on_each_member's_sign": {"agree": 2, "disagree": 0}, "on_each_pair's_order": {"agree": 0, "disagree": 0, "too_close_to_tell": 1}}, "all methods": {"on_each_member's_sign": {"agree": 2, "disagree": 0}, "on_each_pair's_order": {"agree": 0, "disagree": 0, "too_close_to_tell": 1}}, "HSE06-D3(BJ) against r²SCAN+rVV10": {"on_each_member's_sign": {"agree": 2, "disagree": 0}, "on_each_pair's_order": {"agree": 1, "disagree": 0}, "mean_difference": 0.095, "mean_absolute_difference_as_percent_of_the_mean_size": 6.7, "mean_absolute_difference_in_changes_between_members_as_percent_of_their_mean_size": 12.5}, "rev-vdW-DF2 against r²SCAN+rVV10": {"on_each_member's_sign": {"agree": 2, "disagree": 0}, "on_each_pair's_order": {"agree": 0, "disagree": 0, "too_close_to_tell": 1}, "mean_difference": -0.1, "mean_absolute_difference_as_percent_of_the_mean_size": 7.1, "mean_absolute_difference_in_changes_between_members_as_percent_of_their_mean_size": 75.0}, "ωB97M-V against r²SCAN+rVV10": {"on_each_member's_sign": {"agree": 2, "disagree": 0}, "on_each_pair's_order": {"agree": 1, "disagree": 0}, "mean_difference": 0.15, "mean_absolute_difference_as_percent_of_the_mean_size": 10.6, "mean_absolute_difference_in_changes_between_members_as_percent_of_their_mean_size": 25.0}, "RPBE against r²SCAN+rVV10": {"on_each_member's_sign": {"agree": 2, "disagree": 0}, "on_each_pair's_order": {"agree": 1, "disagree": 0}, "mean_difference": 0.005, "mean_absolute_difference_as_percent_of_the_mean_size": 1.1, "mean_absolute_difference_in_changes_between_members_as_percent_of_their_mean_size": 37.5}}}, {"quantity": "the saddle's energy from the gas, in eV", "methods_and_checks": ["Plane-wave PAW DFT on slabs in the DFT code, with no zero-point terms. A learned potential proposed the structures, r²SCAN+rVV10 converged them, and any other method is a single point on those. Where 17 saddles from the same search were set against experiments, mostly for small molecules on silicon and metals, r²SCAN+rVV10's energy from the gas was off by 0.38 eV on average (70% of their mean size), and too low in 16. Against seven measured activation energies of eliminations from silanes, halodisilanes and germanes in the gas, r²SCAN+rVV10 with zero-point terms was off by 0.18 eV on average (8%), and missed our mark on the changes between like reactions (0.28 eV off, or about 100% of their mean size). On those molecules ωB97M-V (7%) and CCSD(T) (5%) met our marks. The highest step of one atom's removal didn't predict the measured activation energies of eight whole etches of Si and SiO₂, and missed our mark. Three of those, all by halogens or their atoms, had a stage for which no path to a stable product was found, and the other five were off by 0.8 eV on average (about 80%). RPBE has no dispersion term, so can put a state that dispersion binds, as it does a large adsorbed molecule, far too high. The methods' agreement is therefore also counted without it."], "members": [{"member": "F", "note": "Its own record lists a doubt.", "r²SCAN+rVV10": 1.0, "HSE06-D3(BJ)": 1.15, "rev-vdW-DF2": 0.97, "RPBE": 1.32, "ωB97M-V": 1.15}, {"member": "H", "note": "Its own record lists a doubt.", "r²SCAN+rVV10": 1.22, "HSE06-D3(BJ)": 1.36, "rev-vdW-DF2": 1.14, "RPBE": 1.44, "ωB97M-V": 1.4}], "agreement": {"margin": 0.03, "all methods but RPBE": {"on_each_member's_sign": {"agree": 2, "disagree": 0}, "on_each_pair's_order": {"agree": 1, "disagree": 0}}, "all methods": {"on_each_member's_sign": {"agree": 2, "disagree": 0}, "on_each_pair's_order": {"agree": 1, "disagree": 0}}, "HSE06-D3(BJ) against r²SCAN+rVV10": {"on_each_member's_sign": {"agree": 2, "disagree": 0}, "on_each_pair's_order": {"agree": 1, "disagree": 0}, "mean_difference": 0.145, "mean_absolute_difference_as_percent_of_the_mean_size": 13.1, "mean_absolute_difference_in_changes_between_members_as_percent_of_their_mean_size": 4.5}, "rev-vdW-DF2 against r²SCAN+rVV10": {"on_each_member's_sign": {"agree": 2, "disagree": 0}, "on_each_pair's_order": {"agree": 1, "disagree": 0}, "mean_difference": -0.055, "mean_absolute_difference_as_percent_of_the_mean_size": 5.0, "mean_absolute_difference_in_changes_between_members_as_percent_of_their_mean_size": 22.7}, "ωB97M-V against r²SCAN+rVV10": {"on_each_member's_sign": {"agree": 2, "disagree": 0}, "on_each_pair's_order": {"agree": 1, "disagree": 0}, "mean_difference": 0.165, "mean_absolute_difference_as_percent_of_the_mean_size": 14.9, "mean_absolute_difference_in_changes_between_members_as_percent_of_their_mean_size": 13.6}, "RPBE against r²SCAN+rVV10": {"on_each_member's_sign": {"agree": 2, "disagree": 0}, "on_each_pair's_order": {"agree": 1, "disagree": 0}, "mean_difference": 0.27, "mean_absolute_difference_as_percent_of_the_mean_size": 24.3, "mean_absolute_difference_in_changes_between_members_as_percent_of_their_mean_size": 45.5}}}, {"quantity": "the adsorption energy, in eV", "methods_and_checks": ["Plane-wave PAW DFT on slabs in the DFT code, with no zero-point terms. A learned potential proposed the structures, r²SCAN+rVV10 converged them, and any other method is a single point on those. Where 17 saddles from the same search were set against experiments, mostly for small molecules on silicon and metals, r²SCAN+rVV10's energy from the gas was off by 0.38 eV on average (70% of their mean size), and too low in 16. Against seven measured activation energies of eliminations from silanes, halodisilanes and germanes in the gas, r²SCAN+rVV10 with zero-point terms was off by 0.18 eV on average (8%), and missed our mark on the changes between like reactions (0.28 eV off, or about 100% of their mean size). On those molecules ωB97M-V (7%) and CCSD(T) (5%) met our marks. The highest step of one atom's removal didn't predict the measured activation energies of eight whole etches of Si and SiO₂, and missed our mark. Three of those, all by halogens or their atoms, had a stage for which no path to a stable product was found, and the other five were off by 0.8 eV on average (about 80%). RPBE has no dispersion term, so can put a state that dispersion binds, as it does a large adsorbed molecule, far too high. The methods' agreement is therefore also counted without it."], "members": [{"member": "F", "note": "Its own record lists a doubt.", "r²SCAN+rVV10": -0.38, "HSE06-D3(BJ)": -0.32, "rev-vdW-DF2": -0.33, "RPBE": -0.07, "ωB97M-V": -0.36}, {"member": "H", "note": "Its own record lists a doubt.", "r²SCAN+rVV10": -0.23, "HSE06-D3(BJ)": -0.19, "rev-vdW-DF2": -0.18, "RPBE": 0.04, "ωB97M-V": -0.21}], "agreement": {"margin": 0.03, "all methods but RPBE": {"on_each_member's_sign": {"agree": 2, "disagree": 0}, "on_each_pair's_order": {"agree": 1, "disagree": 0}}, "all methods": {"on_each_member's_sign": {"agree": 1, "disagree": 1}, "on_each_pair's_order": {"agree": 1, "disagree": 0}}, "HSE06-D3(BJ) against r²SCAN+rVV10": {"on_each_member's_sign": {"agree": 2, "disagree": 0}, "on_each_pair's_order": {"agree": 1, "disagree": 0}, "mean_difference": 0.05, "mean_absolute_difference_as_percent_of_the_mean_size": 16.4, "mean_absolute_difference_in_changes_between_members_as_percent_of_their_mean_size": 13.3}, "rev-vdW-DF2 against r²SCAN+rVV10": {"on_each_member's_sign": {"agree": 2, "disagree": 0}, "on_each_pair's_order": {"agree": 1, "disagree": 0}, "mean_difference": 0.05, "mean_absolute_difference_as_percent_of_the_mean_size": 16.4, "mean_absolute_difference_in_changes_between_members_as_percent_of_their_mean_size": 0.0}, "ωB97M-V against r²SCAN+rVV10": {"on_each_member's_sign": {"agree": 2, "disagree": 0}, "on_each_pair's_order": {"agree": 1, "disagree": 0}, "mean_difference": 0.02, "mean_absolute_difference_as_percent_of_the_mean_size": 6.6, "mean_absolute_difference_in_changes_between_members_as_percent_of_their_mean_size": 0.0}, "RPBE against r²SCAN+rVV10": {"on_each_member's_sign": {"agree": 1, "disagree": 1}, "on_each_pair's_order": {"agree": 1, "disagree": 0}, "mean_difference": 0.29, "mean_absolute_difference_as_percent_of_the_mean_size": 95.1, "mean_absolute_difference_in_changes_between_members_as_percent_of_their_mean_size": 26.7}}}, {"quantity": "the reaction energy, in eV", "methods_and_checks": ["Plane-wave PAW DFT on slabs in the DFT code, with no zero-point terms. A learned potential proposed the structures, r²SCAN+rVV10 converged them, and any other method is a single point on those. Where 17 saddles from the same search were set against experiments, mostly for small molecules on silicon and metals, r²SCAN+rVV10's energy from the gas was off by 0.38 eV on average (70% of their mean size), and too low in 16. Against seven measured activation energies of eliminations from silanes, halodisilanes and germanes in the gas, r²SCAN+rVV10 with zero-point terms was off by 0.18 eV on average (8%), and missed our mark on the changes between like reactions (0.28 eV off, or about 100% of their mean size). On those molecules ωB97M-V (7%) and CCSD(T) (5%) met our marks. The highest step of one atom's removal didn't predict the measured activation energies of eight whole etches of Si and SiO₂, and missed our mark. Three of those, all by halogens or their atoms, had a stage for which no path to a stable product was found, and the other five were off by 0.8 eV on average (about 80%). RPBE has no dispersion term, so can put a state that dispersion binds, as it does a large adsorbed molecule, far too high. The methods' agreement is therefore also counted without it."], "members": [{"member": "F", "note": "Its own record lists a doubt.", "r²SCAN+rVV10": -1.48, "HSE06-D3(BJ)": -1.28, "rev-vdW-DF2": -1.29, "RPBE": -0.87, "ωB97M-V": -1.52}, {"member": "H", "note": "Its own record lists a doubt.", "r²SCAN+rVV10": -1.16, "HSE06-D3(BJ)": -0.99, "rev-vdW-DF2": -1.03, "RPBE": -0.66, "ωB97M-V": -1.19}], "agreement": {"margin": 0.03, "all methods but RPBE": {"on_each_member's_sign": {"agree": 2, "disagree": 0}, "on_each_pair's_order": {"agree": 1, "disagree": 0}}, "all methods": {"on_each_member's_sign": {"agree": 2, "disagree": 0}, "on_each_pair's_order": {"agree": 1, "disagree": 0}}, "HSE06-D3(BJ) against r²SCAN+rVV10": {"on_each_member's_sign": {"agree": 2, "disagree": 0}, "on_each_pair's_order": {"agree": 1, "disagree": 0}, "mean_difference": 0.185, "mean_absolute_difference_as_percent_of_the_mean_size": 14.0, "mean_absolute_difference_in_changes_between_members_as_percent_of_their_mean_size": 9.4}, "rev-vdW-DF2 against r²SCAN+rVV10": {"on_each_member's_sign": {"agree": 2, "disagree": 0}, "on_each_pair's_order": {"agree": 1, "disagree": 0}, "mean_difference": 0.16, "mean_absolute_difference_as_percent_of_the_mean_size": 12.1, "mean_absolute_difference_in_changes_between_members_as_percent_of_their_mean_size": 18.8}, "ωB97M-V against r²SCAN+rVV10": {"on_each_member's_sign": {"agree": 2, "disagree": 0}, "on_each_pair's_order": {"agree": 1, "disagree": 0}, "mean_difference": -0.035, "mean_absolute_difference_as_percent_of_the_mean_size": 2.7, "mean_absolute_difference_in_changes_between_members_as_percent_of_their_mean_size": 3.1}, "RPBE against r²SCAN+rVV10": {"on_each_member's_sign": {"agree": 2, "disagree": 0}, "on_each_pair's_order": {"agree": 1, "disagree": 0}, "mean_difference": 0.555, "mean_absolute_difference_as_percent_of_the_mean_size": 42.0, "mean_absolute_difference_in_changes_between_members_as_percent_of_their_mean_size": 34.4}}}]}